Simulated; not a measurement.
{"formula": "MgZn2TeO6", "space_group": "C2/c", "property": "spin–orbit splittings at the band edges", "method": {"name": "r²SCAN with spin–orbit coupling", "program": "dft", "known_error": "In our tests on 11 semiconductors with no atom heavier than tellurium, r²SCAN's split-off energies were typically 5% under the measured ones (in Carrier and Wei, arXiv:cond-mat/0403409), while its gaps are usually too narrow, and its spin splittings have had only one test against measurement (Sakano et al., arXiv:1205.3005)."}, "notes": ["The bands, and so the gap, were made self-consistent with spin–orbit coupling, with no atom moved.", "The crystal has an inversion, which with time reversal keeps every level twofold, so no band's spins are split.", "Coordinates of k are in the reciprocal axes of the conventional cell.", "The remaining notes are on the crystal's structure and ground state.", "The gap in r²SCAN is typically 20 to 30% too narrow, by our tests."], "structure": {"cell": {"a": 9.642, "b": 8.989, "c": 5.307, "beta": 97.73}, "sites": [["Mg", "4e", 0, 0.0862, 0.25], ["Zn", "8f", 0.1866, 0.4026, 0.2977], ["Te", "4e", 0, 0.7377, 0.25], ["O", "8f", 0.1047, 0.2463, 0.0799], ["O", "8f", 0.1086, 0.0973, 0.6258], ["O", "8f", 0.1258, 0.406, 0.6387]], "relaxed_in": "r²SCAN", "starting_structure": "a guess, made by putting other elements into another crystal's structure, and relaxing or resizing it with learned potentials"}, "values": {"r²SCAN_gap_without_the_coupling_eV": 2.65, "r²SCAN_gap_with_the_coupling_eV": 2.65, "valence_top_at": "near k = (0.13, 0.38, −0.33)", "conduction_bottom_at": "Γ", "valence_spin_splitting_meV": 0, "valence_spin_splitting_coefficient_α_eV_Å": 0, "conduction_spin_splitting_meV": 0, "conduction_spin_splitting_coefficient_α_eV_Å": 0}, "ground_state": {"method": "r²SCAN", "program": "dft", "energy_above_hull_meV_per_atom": 0, "magnetic_order": "none"}, "notes_on_the_results": {"notes": ["Without the coupling, neither edge is a threefold level that lies clear of the other bands, so no split-off energy is given."]}, "run_times": {"this_property": ["r²SCAN+SOC single point with band energies (20 atoms, 48 k-points, with a search for the band edges over many further k-points): 14 s on 16 vCPUs (AMD EPYC)."]}}